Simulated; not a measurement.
{"formula": "HfNi4P2", "space_group": "P4_2/mnm", "property": "dilute substitutional solute", "of": {"solute": "Si"}, "method": {"name": "r²SCAN supercell, relaxed in a fixed cell and corrected for its strain", "program": "dft", "known_error": "In pure non-magnetic metals, plain r²SCAN missed 22 measured heats of solution by 0.13 eV on average and up to 0.5, 32 changes of volume by 0.6 Å³ and up to 3.8, with transition metals' the worst, and 18 bindings with a vacancy by 0.07 eV and up to 0.2, and all three heats at saturation were 0.3 to 0.7 eV too high; no compound was checked."}, "notes": ["One atom of Si took the place of one of P or Ni or Hf in a supercell of 56 atoms that repeats every 9.7 Å, and the atoms were relaxed in the fixed cell. Each of three unlike sites was calculated.", "The values leave out spin–orbit coupling."], "caution": "Some of these results are doubtful; see the notes after them.", "structure": {"cell": {"a": 6.874, "c": 3.53}, "sites": [["Hf", "2a", 0, 0, 0], ["Ni", "8i", 0.1672, 0.5833, 0], ["P", "4f", 0.2805, 0.2805, 0]], "relaxed_in": "r²SCAN", "starting_structure": "a calculated one from the Materials Project"}, "values": {"replaces": "P", "heat_of_solution_from_its_element_eV": -1.28, "chemical_potential_of_the_replaced_atom_for_that_heat_from_its_element_eV": -1.81, "heat_of_solution_at_saturation_eV": 0.31, "change_of_volume_Å3_per_solute_atom": 1.4}, "ground_state": {"method": "r²SCAN", "program": "dft", "energy_above_hull_meV_per_atom": 0, "magnetic_order": "none"}, "notes_on_the_results": {"notes": ["Its heat of solution on P is −1.28 eV, counted from Si (space group Fd-3m), so dissolving it gives off heat. That is for the growth of the host that favours the solute most, with a chemical potential, counted from the element at 0 K, of −1.81 eV for P, in equilibrium with elemental Ni and solid HfNi₃ from the Materials Project. The heat would be 0.29 eV on Ni and 2.09 eV on Hf, in the growth that favours each. So those differences needn't be site preferences. The Si prefers the site of P to that of Ni by 1.92 eV where the host is grown poorest in P, the site of P to that of Ni by 0.76 eV where it is poorest in Ni, and the site of P to that of Ni by 1.11 eV where it is poorest in Hf. At saturation the heat on P is 0.31 eV, with chemical potentials, counted from the elements at 0 K, of −1.26 eV for Si and −1.48 eV for P, in equilibrium with solid Hf₃Ni₇P₄ from Alexandria, solid Ni₂Si from the Materials Project and solid Ni₃Si from the Materials Project. That heat depends on how stable solid Hf₃Ni₇P₄ really is, for which only a predicted structure was used. The higher the heat at saturation, the less dissolves.", "With the Si on P, relaxing moves the nearest atoms: 6 Ni by 0.02 Å outwards. The Si ends 0.02 Å off the site, and as nearest neighbours has 6 Ni at 2.27 Å. By the cell's stress and the host's bulk modulus, each atom of Si would swell the crystal by 1.4 Å³, or 12% of a mean atom's volume. This state has no moments, and no run started with one on the solute.", "On Ni the Si would change the volume by +2.9 Å³, and has 6 Ni at 2.36 Å and 3 P at 2.37 to 2.48 Å. On Hf it would change the volume by +3.0 Å³, ends 0.66 Å off the site, and has 1 P at 2.34 Å and 4 Ni at 2.47 Å.", "No site between the atoms was calculated. Each cell was relaxed again after the Si had been pushed 0.3 Å off its place, so that no symmetry could hold it. That lowered the cell's energy by 0.32 eV for the lone Si on Hf, and the results above are for that form. A lower form may still have been missed. Zero-point motion and the entropy of vibrations are left out."]}, "run_times": {"this_property": ["Choice of a supercell: 2 s on 16 vCPUs (AMD EPYC).", "r²SCAN single point, 10 runs: from 13 s (14 atoms, 800 k-points) to 4.7 min (56 atoms, 200 k-points) on 16 vCPUs (AMD EPYC), summing to 17 min.", "r²SCAN single point (14 atoms, 800 k-points): 31 s on 4 vCPUs (AMD EPYC).", "r²SCAN relaxation in a fixed cell, 10 runs (56 atoms, 3×3×3 k-mesh): from 26 s (4 steps) to 1.9 min (6 steps) on 16 vCPUs (AMD EPYC), summing to 10 min.", "Together these used 7.4 vCPU-hours.", "Its runs, timed or not, include those on the perfect crystal, but not any shared ones behind its elements' energies and its competing phases."]}}